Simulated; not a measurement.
{"material": "amorphous Hf₅₄Ta₄₆ oxide", "nominal_atomic_percent": {"Hf": 16.72, "O": 69.04, "Ta": 14.24}, "how_its_cells_were_made": "The learned potential PET-MAD-S 1.6 cooled 6 melts of about 98 atoms (starting temperature 4500 K) at 98 to 99 K/ps, with its pressure corrected to DFT's, to 45% of their starting temperature, and then to 300 K in a few ps. VASP, in r²SCAN+rVV10 without spin, then relaxed each glass's atoms and volume at 0 K. Springs kept the hot anions from pairing. So fast a quench leaves more disorder than a real glass has, and the composition may really crystallise or unmix.", "cell": "Number 2 of 6. One cell's values scatter about the glass's.", "atoms_in_the_cell": {"Hf": 16, "O": 67, "Ta": 14}, "structure": {"method": "A learned potential's quench, last relaxed in r²SCAN+rVV10 by our DFT code.", "cubic_cell_side_angstrom": 10.653, "positions_angstrom": {"Hf": [[8.04, 8.05, 6.03], [5.06, 9.96, 2.14], [1.29, 10.56, 1.07], [1.55, 3.87, 6.74], [10.24, 4.55, 9.51], [5.74, 2.05, 0.33], [4.85, 9.09, 5.81], [6.15, 5.35, 5.15], [5.44, 4.98, 1.91], [9.87, 8.68, 9.01], [0.75, 2.26, 3.85], [3.7, 7.01, 8.8], [3.85, 1.69, 6.12], [9.47, 5.01, 5.65], [2.74, 3.77, 0.24], [7.8, 7.34, 1.83]], "O": [[4.03, 2.35, 9.62], [2.27, 5.9, 7.68], [3.46, 3.44, 7.15], [2.99, 10.56, 5.32], [4.67, 10.59, 7.28], [1.65, 2.02, 0.38], [2.7, 1.08, 7.86], [4.15, 8.95, 9.25], [1.45, 6.68, 2.59], [5.26, 3.17, 4.77], [0.87, 8.29, 7.75], [10.04, 2.53, 9.66], [0.42, 2.09, 7.25], [6.83, 3.36, 2.43], [8.32, 7.67, 10.56], [8.4, 9.9, 9.6], [6.47, 6.13, 0.6], [5.94, 0.99, 2.75], [1.66, 8.15, 4.71], [5.66, 2.35, 7.21], [2.31, 2.54, 5.18], [6.27, 3.57, 9.73], [10.47, 4.87, 7.43], [0.04, 3.53, 5.23], [9.4, 9.56, 6.69], [1.04, 4.98, 0.36], [7.78, 3.85, 4.75], [4.62, 0.3, 0.46], [10.48, 6.66, 9.65], [2.96, 9.44, 1.91], [3.88, 5.0, 9.54], [10.56, 0.15, 8.59], [2.19, 10.63, 9.91], [4.48, 3.26, 1.34], [1.57, 3.55, 8.94], [3.46, 7.92, 6.75], [8.32, 1.34, 8.03], [5.69, 6.86, 8.73], [9.88, 7.3, 1.84], [6.04, 0.67, 9.15], [0.46, 8.84, 0.09], [1.91, 3.73, 2.76], [1.86, 0.79, 2.93], [7.65, 1.61, 0.59], [2.58, 7.23, 10.43], [6.76, 9.5, 6.65], [7.83, 6.03, 6.06], [10.34, 6.98, 5.63], [4.53, 5.47, 3.78], [8.67, 8.15, 3.97], [8.38, 7.58, 8.04], [10.11, 0.5, 0.78], [9.72, 5.52, 3.65], [6.03, 7.49, 5.35], [9.05, 4.74, 0.91], [4.32, 9.1, 3.86], [6.54, 8.79, 1.9], [8.31, 4.98, 8.98], [9.67, 2.7, 2.85], [10.62, 0.73, 4.96], [5.52, 5.0, 6.98], [5.64, 0.71, 5.27], [0.52, 9.3, 2.92], [1.95, 5.48, 5.16], [3.49, 5.47, 1.54], [7.08, 5.81, 3.06], [8.0, 1.31, 5.63]], "Ta": [[8.89, 0.96, 10.09], [6.64, 0.72, 7.27], [2.35, 9.72, 3.76], [8.65, 4.22, 2.59], [0.92, 6.98, 0.54], [9.75, 0.76, 6.61], [1.59, 7.21, 6.49], [7.39, 6.51, 9.41], [4.96, 3.85, 8.39], [1.22, 1.57, 9.06], [4.03, 0.11, 9.16], [10.49, 7.63, 3.64], [2.61, 5.32, 3.32], [6.65, 2.11, 4.22]]}}, "density": {"method": "The volume that VASP's r²SCAN+rVV10 gave after the learned potential's quench.", "known_error": "It was 4% from the measured density (root mean square) in 45 oxide glasses and dense films.", "g_per_cm3": 8.87}, "thermal_conductivity": {"method": "Calculated by the harmonic theory of Allen and Feldman, in r²SCAN+rVV10 without spin, by our plane-wave PAW DFT code. That relaxed the cell's atoms again at its volume, to 0.003 eV/Å, and found its force constants by perturbation theory, at 500 eV and Γ. They were interpolated to 4×4×4 wavevectors, with the long-ranged forces of the Born charges. A mode's diffusivity sums its couplings to the others by the heat flux, and we gave that sum's delta function a Gaussian's standard deviation of 1.2 meV, which is four spacings of the lower half of the modes. The modes have Bose–Einstein statistics, and the structure is frozen at every temperature. Anharmonicity, the long free paths of sound waves, any electrons' heat and a film's interfaces are left out.", "known_error": "It usually reads low, and it failed its check on films. For about 55 bulk oxide glasses at room temperature, it gave a median 0.8 of the measured value, and 0.65 to 1.1 for eight in ten. About a quarter of those were measured as diffusivities, which we multiplied by our own heat capacities. For 19 oxide and nitride films the median was 0.8 too, but that range was 0.5 to 1.6, and it predicted the changes between one laboratory's films no better than assuming none. In–Zn and In–Ga–Zn oxides read 0.45 to 0.75, and no oxide of Hf or Zr could be checked. Other temperatures are nearly unchecked, and the cold values can be much lower still, as Si₃N₄'s was at 100 K.", "at_300_k_w_per_m_k": 0.793, "along_x_y_and_z_at_300_k_w_per_m_k": [0.818, 0.776, 0.786], "by_temperature_w_per_m_k": {"100 K": 0.383, "150 K": 0.53, "200 K": 0.644, "250 K": 0.73, "300 K": 0.793, "400 K": 0.876, "500 K": 0.924, "600 K": 0.953}}, "dielectric_response": {"method": "Perturbation theory in r²SCAN+rVV10 by our DFT code, on a shifted 2×2×2 mesh, with the ions' part from the harmonic modes at Γ. One soft mode can dominate that part in a cell.", "known_error": "These weren't themselves checked against measurements. In 356 oxide cells both constants were a median 2% above those of a method in VASP, whose static constant erred by about 25% against measured oxides. That one was 1.6 to 1.8 times too high for five of nine films with much La or Zr, and only 0.4 to 0.6 of the four highest measured constants, those of Nb₂O₅, SrTa₂O₆, LaLuO₃ and a bismuth borate.", "electronic_dielectric_constant": 4.47, "static_dielectric_constant": 18.7, "mean_born_charges_e": {"Hf": 5.26, "O": -2.46, "Ta": 5.74}}, "run_times": ["r²SCAN+rVV10 relaxation, perturbation theory with a field and Allen–Feldman sums in our DFT code (97 atoms): 699 s on 16 vCPUs (AMD EPYC)."]}